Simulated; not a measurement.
{"what": "Modifying a surface, as before an etch: added F, on bare Ir(100)", "coverage": "32 F atoms in the cell, which is 27.2 per nm², or 2 for each (1×1) cell of the unreconstructed face", "series": "The coverage changes, through 1, 4, 8, 12, 16, 24 and 32 in the cell.", "method": "Plane-wave PAW DFT in our DFT code, with a smooth cutoff centred on 570 eV, a Γ-centred 3×3 mesh, a dipole correction, and Gaussian smearing of 0.2 eV, extrapolated to zero. Slabs and gases were relaxed in r²SCAN+rVV10. RPBE and rev-vdW-DF2 are single points on the r²SCAN+rVV10 structures and lattice, and of those only rev-vdW-DF2 has dispersion. The cell keeps the untreated lattice, so a modified layer can be strained. Energies have no zero-point, thermal or spin–orbit terms, and none is a barrier. Each slab's energy had a search for lower electronic states, spin-polarised ones included. Each gas is the lowest of a few shapes, in each functional's own lowest spin, which needn't be the measured ground state.", "starting_surface": "Ir₈₀, over 117.6 Å². The slab was cut from the bulk crystal, with 5 atomic layers. The lowest 2 are held at the bulk's places. It lacks any reconstruction that needs a larger cell or another number of atoms, which the real clean face can have.", "search": "Basin hopping with short anneals, on the learned potentials PET-MAD-XS and PET-MAD-S (1.6), which have no spin, tried 26,877 structures, with the added atoms on the surface, in its bonds and beneath it. From the lowest, 400 more were tried on another learned potential. The lowest structures on like materials, at a neighbouring coverage (after a further search) and with other added elements were also tried here, first on a learned potential. The surface's own atoms could move, but none was added or lost. A structure didn't count if a molecule had come off, if two like added atoms had bonded, if one lay among the held atoms, or if it stood over 6 Å above the starting top. DFT calculated 20 of them and relaxed 13, with PET-MAD-S choosing the optimiser's steps. DFT ranked them without spin, apart from the few that had a search for lower states, and then tried 19 of the others again with spin. The lowest in this cell needn't be the real surface's form, nor one that it can reach.", "known_errors": "This kind's check against measurements passed for structures, and missed for energies and levels. In r²SCAN+rVV10, 25 bond lengths of adatoms on metals, Si and Ge were off by a mean 1.3% (0.03 Å), and the commonest site was right in all 30 layers, though for I on Ni(100) the lowest structure was a rebuilt one, and not the measured overlayer. It overbound H, O, Cl and I on metals by a mean 12% of the bond to the free atom (0.41 eV in 14 cases, against a mark of 8%), and by 28% in the four with a halogen. On those 14, rev-vdW-DF2 erred by 12% and RPBE by 5%. They take the lowest calculated coverage, which can be below the measured one. In r²SCAN+rVV10, eight changes of a work function, ionisation energy or electron affinity were off by a mean 38% (0.51 eV, against a mark of 25%), and 11 of 12 measured signs were right. The largest error was 87% (2.6 eV), for O on diamond, where the search found a rebuilt layer that the real surface needn't have. Against nine measured enthalpies of reactions among main-group gases, the bare electronic energies were off by a mean 2% (0.16 eV) in r²SCAN+rVV10, 8% in RPBE, 5% in rev-vdW-DF2 and 2% in HSE06. Against four of tungsten's fluorides, which also lack spin–orbit coupling, r²SCAN+rVV10 overbound by a mean 7% (0.9 eV). Removal energies haven't been checked against measurements, and aren't etch rates. They can jump by several eV between coverages, with how well the hole heals. Of about 1,600 whose remaining atoms another calculation also reached, a fifth were over 10% lower with the rest in its lowest known form. RPBE's removal energies can be far below the others'. In one test each on Si, TiN and HfO₂, relaxing the slabs in RPBE at its own volume raised them by 1, 5 and 19% (up to 0.65 eV), which closed under a fifth of that difference. A second search, twice as hard and from another seed, ended over 0.05 eV a cell above or below the first in 3 of 78 plain overlayers, and in 33 of 76 rebuilt layers. Those 33 differed by a median 3% of the mean reaction energy (0.04 eV), and four by over 10%. On the same structures and one k-point, VASP differed from our DFT code by a mean 0.7% in both 173 reaction energies (0.01 eV) and 100 removal energies (0.03 eV). Lower structures can still have been missed. A rebuilt layer's shift of levels depends on the structure that its search ended in, which all the methods share. In 76 such layers a second search moved it by a mean 22% (0.24 eV) in r²SCAN+rVV10, and by up to 2 eV, with a change of sign. It moved 78 plain overlayers' shifts by a mean 4%, and seven of those by 0.05 to 0.5 eV.", "lowest_structure_in_r²SCAN+rVV10": "Back bonds broken in the cell: 26. Added atoms that lie beneath a neighbour: 6. Atoms other than H, N, O, S and halogens that lie over 1.2 Å from the starting places that they best match: 4 Ir (up to 4.7 Å; 4 lifted by over 1.5 Å, and at most 4.0).", "reaction_energies_eV (negative is downhill)": [{"reaction": "1/2 F₂(g) → F(surface)", "mean_from_the_starting_surface": {"r²SCAN+rVV10": -2.3, "RPBE": -1.75, "rev-vdW-DF2": -2.05}, "methods_on_its_sign": "they agree", "mean_from_24_to_32_in_the_cell": {"r²SCAN+rVV10": -1.9, "RPBE": -1.21, "rev-vdW-DF2": -1.6}}, {"reaction": "F(g) → F(surface)", "mean_from_the_starting_surface": {"r²SCAN+rVV10": -3.17, "RPBE": -2.73, "rev-vdW-DF2": -3.23}, "methods_on_its_sign": "they agree"}, {"reaction": "HF(g) → F(surface) + 1/2 H₂(g)", "mean_from_the_starting_surface": {"r²SCAN+rVV10": 0.51, "RPBE": 0.95, "rev-vdW-DF2": 0.66}, "methods_on_its_sign": "they agree"}], "taking_off_an_atom": {"about": "The energy to take one atom of the surface into the gas, alone or with ligands from within 5 Å. PET-MAD-S ranked up to 12 unlike atoms that have enough within that reach, mostly with only their own and the nearest others, and DFT relaxed what the easiest of those left behind. That had no further search, so each value is an upper bound on its reaction's energy in this cell. A lone atom was taken from a modified site. Bonds and moves are net changes, since a like atom can drop into the hole. Only these products were tried.", "from_this_surface": [{"leaves_as": "IrF₂(g)", "its_unpaired_electrons_in_r²SCAN+rVV10": 3, "energy_eV": {"r²SCAN+rVV10": 3.36, "RPBE": 1.59, "rev-vdW-DF2": 2.96}, "methods_on_the_sign": "they agree", "bonds_cut": {"Ir–Ir": 1, "Ir–F": 4}, "its_ligands": "It had 2 of its 2 ligands already.", "atoms_tried": 12, "largest_move_of_the_rest_Å": 0.99}, {"leaves_as": "IrF₄(g)", "its_unpaired_electrons_in_r²SCAN+rVV10": 3, "energy_eV": {"r²SCAN+rVV10": 1.72, "RPBE": -0.18, "rev-vdW-DF2": 1.26}, "methods_on_the_sign": "they disagree, though the two with dispersion agree", "bonds_cut": {"Ir–Ir": 2, "Ir–F": 8}, "net_bonds_gained_by_the_rest": {"Ir–F": 3}, "its_ligands": "It had 4 of its 4 ligands, but by the net change it left 3 of those behind, and took 3 from other atoms.", "atoms_tried": 12, "largest_move_of_the_rest_Å": 1.89}, {"leaves_as": "IrF₆(g)", "its_unpaired_electrons_in_r²SCAN+rVV10": 3, "energy_eV": {"r²SCAN+rVV10": 2.16, "RPBE": -0.32, "rev-vdW-DF2": 1.41}, "methods_on_the_sign": "they disagree, though the two with dispersion agree", "bonds_cut": {"Ir–Ir": 2, "Ir–F": 7}, "net_bonds_gained_by_the_rest": {"Ir–F": 3}, "its_ligands": "It had 6 of its 6 ligands, but by the net change it left 2 of those behind, and took 2 from other atoms.", "atoms_tried": 12, "largest_move_of_the_rest_Å": 3.98}], "from_the_starting_surface": [{"leaves_as": "Ir(g)", "its_unpaired_electrons_in_r²SCAN+rVV10": 3, "energy_eV": {"r²SCAN+rVV10": 8.32, "RPBE": 7.08, "rev-vdW-DF2": 8.44}, "methods_on_the_sign": "they agree", "bonds_cut": {"Ir–Ir": 8}, "atoms_tried": 1, "largest_move_of_the_rest_Å": 0.06}]}, "the_modified_layer": {"about": "All in r²SCAN+rVV10, as means over each group. For the surface's own atoms, two numbers are the values before and after the modification. Bonds are judged by distance. A back bond joins two of the starting surface's atoms, other than H and terminal groups, and counts as broken once it's 25% longer or another atom has gone into it. ICOHP (more negative for a stronger covalent bond, and not a bond energy) and the bond order ICOBI come from our DFT code's own, still provisional projection, and compare only between bonds of the same elements. Bader's charges are left out where their basins are in doubt. Löwdin's depend on the projection, and show only trends.", "added_atoms": [{"atoms": "16 F, bonded to 2 Ir", "height_over_those_Å": 1.04, "Bader_charge_e": -0.56, "Löwdin_charge_e": -0.44, "F–Ir": {"length_Å": 2.047, "range_Å": [1.98, 2.1], "ICOHP_eV": -2.59, "ICOBI": 0.3}}, {"atoms": "10 F, bonded to 1 Ir", "height_over_those_Å": 1.3, "Bader_charge_e": -0.49, "Löwdin_charge_e": -0.4, "F–Ir": {"length_Å": 1.865, "ICOHP_eV": -4.83, "ICOBI": 0.63}}, {"atoms": "5 F, bonded to 2 Ir, with at least one of those over 0.6 Å above it", "height_over_those_Å": -0.05, "Bader_charge_e": -0.61, "Löwdin_charge_e": -0.49, "F–Ir": {"length_Å": 2.032, "range_Å": [1.97, 2.07], "ICOHP_eV": -2.73, "ICOBI": 0.28}}, {"atoms": "1 F, bonded to 1 Ir, with at least one of those over 0.6 Å above it", "height_over_those_Å": -0.76, "Bader_charge_e": -0.53, "Löwdin_charge_e": -0.43, "F–Ir": {"length_Å": 1.87, "ICOHP_eV": -4.89, "ICOBI": 0.67}}], "lowest_and_highest_added_atom_over_the_starting_top_Å": [-0.38, 5.88], "mean_distance_to_the_nearest_like_added_atom_Å": {"F": 2.62}, "the_surface's_atoms": [{"atoms": "11 Ir, bonded to 1 F of the added atoms", "rise_Å": 0.01, "Bader_charge_e": [0.04, 0.32], "change_of_Löwdin_charge_e": 0.24, "back_bonds_an_atom": {"before": 10.9, "kept": 9.3, "broken": 1.6}, "kept_back_bonds": {"to": "Ir", "length_Å": [2.696, 2.697], "ICOHP_eV": [-1.45, -1.5], "ICOBI": [0.24, 0.263]}}, {"atoms": "9 Ir, bonded to 2 F of the added atoms", "rise_Å": 0.03, "Bader_charge_e": [-0.06, 0.57], "change_of_Löwdin_charge_e": 0.52, "back_bonds_an_atom": {"before": 8.0, "kept": 7.3, "broken": 0.7}, "kept_back_bonds": {"to": "Ir", "length_Å": [2.669, 2.667], "ICOHP_eV": [-1.61, -1.56], "ICOBI": [0.295, 0.292]}}, {"atoms": "4 lifted Ir, bonded to 6 F of the added atoms", "rise_Å": 3.52, "Bader_charge_e": [-0.06, 2.1], "change_of_Löwdin_charge_e": 1.67, "size_of_the_Hirshfeld_moment_μB": [0, 0.56], "back_bonds_an_atom": {"before": 8.0, "kept": 1.0, "broken": 7.0}, "kept_back_bonds": {"to": "Ir", "length_Å": [2.711, 3.019], "ICOHP_eV": [-1.69, -0.06], "ICOBI": [0.319, 0.033]}}], "broken_back_bonds_in_the_cell": 26, "the_cell's_net_and_summed_absolute_moments_μB": {"after": [3.33, 3.5]}}, "levels_eV": {"work_function_before_and_after": {"r²SCAN+rVV10": [5.73, 7.95], "RPBE": [5.4, 7.51], "rev-vdW-DF2": [5.8, 7.88]}, "its_change": {"r²SCAN+rVV10": 2.22, "RPBE": 2.11, "rev-vdW-DF2": 2.07}}, "other_structures": {"others_that_r²SCAN+rVV10_relaxed_to_within_0.01_to_0.2_eV_a_cell": 3, "some_with_other_sites_or_bonds (which needn't be the next lowest)": [{"r²SCAN+rVV10_energy_above_this_one_eV_a_cell": 0.2, "added_atoms": "16 F bonded to 2 Ir; 12 F bonded to 1 Ir; 4 F bonded to 2 Ir, with at least one of those over 0.6 Å above it. Broken bonds of the surface's own: 24."}, {"r²SCAN+rVV10_energy_above_this_one_eV_a_cell": 0.46, "added_atoms": "14 F bonded to 1 Ir; 14 F bonded to 2 Ir; 2 F bonded to 1 Ir, with at least one of those over 0.6 Å above it; 2 F bonded to 2 Ir, with at least one of those over 0.6 Å above it. Broken bonds of the surface's own: 24."}]}, "structure": {"about": "Relaxed in r²SCAN+rVV10, in Cartesian Å, and without its 32 deepest atoms.", "cell": [[10.844, 0.0, 0.0], [0.0, 10.844, 0.0], [0.0, 0.0, 27.0]], "added": ["F 1.51 9.12 15.46", "F 9.37 8.83 15.17", "F 6.39 8.21 14.98", "F 3.13 7.98 13.80", "F 2.72 10.72 13.62", "F 3.11 5.34 13.61", "F 0.33 7.69 13.50", "F 10.75 10.28 13.47", "F 8.21 7.19 13.24", "F 7.81 9.78 13.23", "F 5.37 6.65 13.04", "F 5.08 9.43 12.96", "F 1.79 6.65 11.60", "F 1.55 9.23 11.60", "F 1.33 1.28 11.50", "F 1.37 4.09 11.48", "F 9.61 8.34 11.28", "F 6.80 2.69 11.27", "F 9.57 2.69 11.26", "F 9.43 0.06 11.23", "F 4.03 2.68 11.22", "F 6.70 0.03 11.21", "F 3.96 0.02 11.20", "F 6.75 8.16 11.14", "F 4.16 5.33 11.07", "F 4.05 8.06 11.03", "F 6.78 5.35 10.93", "F 9.54 5.36 10.92", "F 0.08 6.79 9.25", "F 8.15 6.80 9.22", "F 2.69 6.77 9.21", "F 5.42 6.78 9.21"], "others": ["Ir 1.61 9.24 13.62", "Ir 9.49 8.72 13.31", "Ir 6.51 8.27 13.14", "Ir 3.50 6.66 12.36", "Ir 6.77 1.40 9.63", "Ir 9.50 1.40 9.63", "Ir 4.05 1.35 9.63", "Ir 1.36 3.96 9.62", "Ir 9.52 9.55 9.62", "Ir 9.51 4.00 9.62", "Ir 6.77 3.99 9.62", "Ir 1.35 1.36 9.61", "Ir 6.77 9.54 9.60", "Ir 1.36 9.61 9.60", "Ir 4.04 9.54 9.59", "Ir 4.03 3.98 9.58", "Ir 8.14 5.31 7.79", "Ir 8.13 8.26 7.79", "Ir 5.42 5.30 7.78", "Ir 5.42 8.26 7.78", "Ir 10.84 8.25 7.78", "Ir 0.01 5.31 7.78", "Ir 8.14 0.04 7.78", "Ir 5.43 0.04 7.76", "Ir 2.71 5.29 7.76", "Ir 2.71 8.24 7.75", "Ir 8.13 2.69 7.75", "Ir 5.42 2.68 7.74", "Ir 0.01 0.03 7.74", "Ir 10.84 2.68 7.74", "Ir 2.70 0.03 7.73", "Ir 2.69 2.68 7.72", "Ir 9.49 6.78 5.91", "Ir 4.06 6.77 5.91", "Ir 6.78 6.78 5.89", "Ir 1.35 6.77 5.89", "Ir 9.48 9.49 5.84", "Ir 9.49 4.07 5.83", "Ir 6.78 4.08 5.83", "Ir 6.78 9.48 5.83", "Ir 4.07 9.48 5.83", "Ir 4.07 4.06 5.83", "Ir 1.35 9.48 5.82", "Ir 1.35 4.07 5.82", "Ir 6.78 1.35 5.81", "Ir 9.49 1.36 5.80", "Ir 4.07 1.35 5.80", "Ir 1.36 1.35 5.79"]}, "run_times": ["r²SCAN+rVV10 relaxation of the starting surface in our DFT code, with other functionals' single points (80 atoms): 6,289 s on 16 vCPUs (Intel Xeon).", "r²SCAN+rVV10 relaxations of a gas in our DFT code, with other functionals' single points, 8 runs (1 to 7 atoms): 29 to 4,076 s each on 8 vCPUs (AMD EPYC, Intel Xeon).", "relaxations with the treatment undone, on the learned potential PET-MAD-S (1.6): 57 s on 32 vCPUs (Intel Xeon).", "r²SCAN+rVV10 relaxations of the surfaces that products leave behind, in our DFT code, with other functionals' single points, 2 runs (79 to 109 atoms): 1,375 to 14,968 s each on 32 vCPUs (AMD EPYC, Intel Xeon).", "basin hopping on the learned potentials PET-MAD-XS and PET-MAD-S (1.6), 3 runs (112 atoms): 2,649 to 4,282 s each on 16 vCPUs (AMD EPYC, Intel Xeon).", "random changes to structures, with no calculation, 2 runs: 6 to 10 s each on 4 vCPUs (AMD EPYC, Intel Xeon).", "relaxations with a learned potential, and not DFT, 4 runs (112 atoms): 3 to 39 s each on one shared H100.", "r²SCAN+rVV10 relaxations of a coverage's candidates in our DFT code, with other functionals' single points, 2 runs (112 atoms): 9,925 to 19,232 s each on 32 vCPUs (AMD EPYC, Intel Xeon).", "a look for atoms to remove, on the learned potential PET-MAD-S (1.6): 85 s on 32 vCPUs (AMD EPYC 9755)."]}